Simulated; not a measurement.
{"formula": "MnNiCu2", "space_group": "I-4m2", "property": "orbital make-up of the electronic states", "method": {"name": "r²SCAN, with Löwdin's projections of the states", "program": "our DFT code", "known_error": "In our tests on 61 crystals, our DFT code and VASP agreed within 0.05 eV on a centre and 1 point on a share nine times in ten, but another choice of orbitals often changes a share by 10 to 60% of itself, and typically moves a centre by 0.1 eV, or by 0.3 for an early metal's d and 0.7 for a metal's p."}, "notes": ["Our DFT code projects the states on free atoms' orbitals, made orthogonal by Löwdin's method, and our own script averages over energy, so counts and shares are approximate.", "A shell's centre is the mean energy of the middle 80% of its filled states, over all its element's atoms, and its marks are the means around their 10% and 90% points. Its count includes its share of the bonds, so a formally empty shell has one too.", "Energies are from the Fermi level, and states are counted down to −12 eV. A shell may have gaps between its marks, so its centre is a mean and needn't be a level. Weight in a distant band can pull a mark far out, and the centre too.", "Densities of states are of both spins, and are converged to about 5%, except beside narrow peaks and in dips. Those at the Fermi level are averaged over about 0.1 eV, so beside a steep edge they take in its tail.", "The remaining notes are on the crystal's structure and ground state.", "r²SCAN can give a metal moments that are too large, or that the real one lacks, and can choose the wrong order."], "caution": "Some of these results are doubtful; see the notes after them.", "structure": {"cell": {"a": 3.632, "c": 7.152}, "sites": [["Mn", "2a", 0, 0, 0], ["Ni", "2c", 0, 0.5, 0.25], ["Cu", "2b", 0, 0, 0.5], ["Cu", "2d", 0, 0.5, 0.75]], "relaxed_in": "r²SCAN", "starting_structure": "a calculated one from the Alexandria database"}, "values": {"filled_shells": {"Mn 3d": {"electrons_per_atom": 5.7, "centre_eV": -2.92, "lower_mark_eV": -4.9, "upper_mark_eV": -1.0}, "Ni 3d": {"electrons_per_atom": 8.9, "centre_eV": -1.74, "lower_mark_eV": -3.8, "upper_mark_eV": -0.8}, "Cu 3d": {"electrons_per_atom": 9.7, "centre_eV": -3.26, "lower_mark_eV": -4.6, "upper_mark_eV": -1.8}}, "states_at_the_fermi_level_per_eV_per_atom": 0.36, "mean_states_per_eV_per_atom_in_ranges_from_the_fermi_level": {"−1.5 to 0 eV": 1.22, "−0.3 to 0 eV": 0.38, "0 to 0.3 eV": 0.36, "0 to 1.5 eV": 0.44}, "shares_at_the_fermi_level_percent": {"Ni 3d": 28, "Mn 3d": 21, "Cu 3d": 11, "the rest": 40}, "states_at_the_fermi_level_per_eV_per_atom_of_its_element": {"Mn 3d": 0.31, "Ni 3d": 0.4, "Cu 3d": 0.076}}, "ground_state": {"method": "r²SCAN", "program": "our DFT code", "energy_above_hull_meV_per_atom": 65, "magnetic_order": "ferromagnetic", "kind_of_order_is_decided_in_this_method": false}, "notes_on_the_results": {"notes": ["Within 1.5 eV of the Fermi level the density of states, per eV and atom and averaged over about 0.1 eV, is highest (2.99) at −1.05 eV. Within 1.5 eV of the Fermi level it is lowest (0.31) at +0.60 eV.", "The rest of the states lies in shells that aren't named, such as most elements' outer s, or in no orbital, as between the atoms. At the Fermi level it is so large that the named shells are a poor description. Most metals' empty p shells aren't projected on, so their neighbours' counts and shares take in part of that weight.", "The remaining notes are on the crystal's structure and ground state.", "The magnetic order is undecided, since the lowest states are too close to rank with confidence."]}, "run_times": {"this_property": ["Our DFT code, r²SCAN single point with density of states (4 atoms, 11×11×11 k-mesh, 20×20×20 k-mesh for the density of states, spin-polarised): 28 s on 16 vCPUs (AMD EPYC)."]}}